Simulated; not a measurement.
{"formula": "YRhZnSi2", "space_group": "I-4m2", "property": "orbital make-up of the electronic states", "method": {"name": "r²SCAN, with Löwdin's projections of the states", "program": "our DFT code", "known_error": "In our tests on 61 crystals, our DFT code and VASP agreed within 0.05 eV on a centre and 1 point on a share nine times in ten, but another choice of orbitals often changes a share by 10 to 60% of itself, and typically moves a centre by 0.1 eV, or by 0.3 for an early metal's d and 0.7 for a metal's p."}, "notes": ["Our DFT code projects the states on free atoms' orbitals, made orthogonal by Löwdin's method, and our own script averages over energy, so counts and shares are approximate.", "A shell's centre is the mean energy of the middle 80% of its filled states, over all its element's atoms, and its marks are the means around their 10% and 90% points. Its count includes its share of the bonds, so a formally empty shell has one too.", "In our tests against measurement (in arXiv:1505.05245 and arXiv:2007.11150), r²SCAN put the d states of Zn and Cd 1.6 to 3.2 eV too high.", "Energies are from the Fermi level, and states are counted down to −12 eV, or −17 for Y 4d, Zn 3d and Si 3p. A shell may have gaps between its marks, so its centre is a mean and needn't be a level. Weight in a distant band can pull a mark far out, and the centre too.", "Densities of states are of both spins, and are converged to about 5%, except beside narrow peaks and in dips. Those at the Fermi level are averaged over about 0.1 eV, so beside a steep edge they take in its tail.", "The rest of the states lies in shells that aren't named, such as most elements' outer s, or in no orbital, as between the atoms. Most metals' empty p shells aren't projected on, so their neighbours' counts and shares take in part of that weight.", "The d shell of Y is wide enough to take in part of the neighbours' states, so its weight in the filled states and at the Fermi level can be too high."], "values": {"filled_shells": {"Y 4d": {"electrons_per_atom": 2.3, "centre_eV": -2.68, "lower_mark_eV": -8.2, "upper_mark_eV": -0.3}, "Rh 4d": {"electrons_per_atom": 8.5, "centre_eV": -2.8, "lower_mark_eV": -4.9, "upper_mark_eV": -0.9}, "Zn 3d": {"electrons_per_atom": 9.9, "centre_eV": -7.81, "lower_mark_eV": -8.2, "upper_mark_eV": -7.2}, "Si 3p": {"electrons_per_atom": 3.2, "centre_eV": -3.66, "lower_mark_eV": -7.3, "upper_mark_eV": -0.9}}, "states_at_the_fermi_level_per_eV_per_atom": 0.35, "mean_states_per_eV_per_atom_in_ranges_from_the_fermi_level": {"−1.5 to 0 eV": 0.58, "−0.3 to 0 eV": 0.43, "0 to 0.3 eV": 0.29, "0 to 1.5 eV": 0.24}, "shares_at_the_fermi_level_percent": {"Y 4d": 31, "Si 3p": 29, "Rh 4d": 26, "Zn 3d": 1, "the rest": 13}, "states_at_the_fermi_level_per_eV_per_atom_of_its_element": {"Y 4d": 0.55, "Rh 4d": 0.46, "Zn 3d": 0.021, "Si 3p": 0.26}}, "structure": {"cell": {"a": 3.974, "c": 10.384}, "sites": [["Y", "2a", 0, 0, 0], ["Rh", "2c", 0, 0.5, 0.25], ["Zn", "2d", 0, 0.5, 0.75], ["Si", "4e", 0, 0, 0.3867]], "relaxed_in": "r²SCAN", "starting_structure": "a calculated one from the Alexandria database"}, "ground_state": {"method": "r²SCAN", "program": "our DFT code", "energy_above_hull_meV_per_atom": 13, "magnetic_order": "none"}, "notes_on_the_results": {"notes": ["Within 1.5 eV of the Fermi level the density of states, per eV and atom and averaged over about 0.1 eV, is highest (0.74) at −1.25 eV. It stays above half of that from −1.93 to −0.03 eV, which reaches beyond those 1.5 eV. Within 1.5 eV of the Fermi level it is lowest (0.17) at the upper end of that range."]}, "run_times": {"this_property": ["Our DFT code, r²SCAN single point with density of states (5 atoms, 10×10×10 k-mesh, 18×18×18 k-mesh for the density of states): 47 s on 4 vCPUs (AMD EPYC)."]}}